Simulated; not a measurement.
{"formula": "Ag2CuAsO4", "space_group": "P1", "property": "point defect", "of": {"defect": "Cu vacancy"}, "method": {"name": "r²SCAN supercell at one k-point, searched from several starting structures in PBEsol, corrected for its size, and set against HSE06's band edges", "program": "VASP 6.6.1, with our DFT code for the band edges and the permittivity, and pydefect 0.10.1 for the correction", "known_error": "This sort of defect wasn't checked systematically, but donors' levels deeper than 0.1 eV were 0.4 eV from measured ones on average, and anion vacancies' 0.6 eV; formation energies were 0.5 eV off for Schottky and Frenkel pairs, nearly all in halides, and a like calculation of neutral oxygen vacancies was 0.8 eV off."}, "notes": ["Charges from +1 to −1 were calculated, in a supercell of 64 atoms whose images lie 10.1 Å apart. There, at one mean-value k-point, away from Γ, VASP relaxed six defect structures with PBEsol, and then, with r²SCAN, the best at each charge that the defect held. A relaxation stops, often at its first step in the second functional, once it is predicted to gain under 4 meV more in the first or 8 meV in the second, and that gain is counted. One that runs out of steps may have up to 50 meV left. The size correction (after Kumagai and Oba) uses a static permittivity of 10.7 to 12.7 by axis.", "The remaining notes are on the crystal's structure and ground state.", "r²SCAN binds monovalent Cu in oxides too weakly against divalent Cu and the metal, by about 0.1 eV for each Cu atom in our test against measurement. So it makes Cu₂O unstable against CuO and Cu, though the real one is stable.", "r²SCAN puts Cu's and Ag's filled d levels too high, so such a compound's gap is typically 0.8 to 1.5 eV too narrow, and can close."], "caution": "Some of these results are doubtful; see the notes after them.", "values": {"host_band_gap_eV": 1.1, "stable_charges": [0, -1], "further_charges_may_be_stable": true, "transition_levels": [{"charges": "0/-1", "above_valence_band_eV": null, "below_conduction_band_eV": null}], "formation_energy_with_fermi_level_at_valence_band_top_eV": {"0": null, "-1": 1.06}, "formation_energy_with_fermi_level_in_mid_gap_eV": 0.51, "growth_for_these_energies": {"favours_the_defect": "most", "chemical_potentials_from_elements_at_0_K_eV": {"Cu": -0.65}, "in_equilibrium_with": ["the phases into which the crystal would decompose, in its place", "elemental Ag", "solid AgCu₄(AsO₄)₃ from the Materials Project", "solid Ag₃AsO₄ (structure by analogy)"]}}, "structure": {"cell": {"a": 4.998, "b": 5.058, "c": 5.294, "alpha": 63.7, "beta": 64.95, "gamma": 85.22}, "sites": [["Ag", "1a", 0, 0, 0], ["Ag", "1a", 0.1661, 0.7502, 0.5344], ["Cu", "1a", 0.3814, 0.6061, 0.9755], ["As", "1a", 0.7407, 0.3126, 0.4837], ["O", "1a", 0.0924, 0.2628, 0.2618], ["O", "1a", 0.5272, 0.9908, 0.6308], ["O", "1a", 0.6147, 0.5976, 0.2576], ["O", "1a", 0.753, 0.3794, 0.7667]], "relaxed_in": "r²SCAN", "starting_structure": "a calculated one from the Alexandria database"}, "ground_state": {"method": "r²SCAN", "program": "our DFT code", "energy_above_hull_meV_per_atom": 71, "magnetic_order": "none"}, "notes_on_the_results": {"notes": ["Aligned by the mean electrostatic potential, HSE06's valence-band top lies 0.74 eV below r²SCAN's, and its conduction-band bottom 0.04 eV above r²SCAN's, whose gap is 0.31 eV with the supercell's settings. Unless it is said below, a deep level stays put while those edges move, so its depth changes by that edge's shift.", "The level (0/−1) isn't settled: at a charge of 0, no state was found that holds its hole, but with a calculated band mass of 2.9 free-electron masses that would be bound too tightly for a hydrogen-like model. It isn't known whether the defect can turn positive.", "At a charge of −1, its 4 nearest O (at first 1.90 to 2.24 Å away) move about 0.1 Å outwards.", "These energies put the crystal 71 meV per atom above its competing phases of other formulas, so it is taken as level with them, which narrows the chemical potentials' range or fixes them.", "These further numbers aren't settled. With a calculated band mass of 2.9 free-electron masses, a hydrogen-like model would bind the hole at a charge of 0 by roughly 0.3 eV, though it doesn't hold for so tight an orbit.", "These numbers aren't settled, and are only for information. With the Fermi level at the valence-band top, the formation energy came out at 0.85 eV or less at a charge of 0. A bound isn't a run's energy, but that of the next charge with a weakly bound carrier added.", "O₂ is taken as no richer than at 1000 K and 1 bar, and all else is at 0 K. With the Fermi level less than 0.04 eV below the conduction-band bottom its energy is below zero, so it would form until it had pushed the Fermi level back. No growth is in equilibrium with so unstable a crystal. Its own atoms' chemical potentials are on average 0.07 eV higher than those that are used, and one element's may be many times that, which would shift the formation energies, but not the levels."]}, "run_times": {"this_property": ["Our DFT code, r²SCAN single point (8 atoms, 100 k-points): 7 s on 4 vCPUs (Intel Xeon 6975P-C).", "Our DFT code, HSE06 single point with band energies (8 atoms, 150 k-points, bands at 2 k-points): 2.1 min on 16 vCPUs (AMD EPYC).", "Our DFT code, r²SCAN single point with band energies (8 atoms, 180 k-points, bands at 4 k-points): 24 s on 4 vCPUs (Intel Xeon 6975P-C).", "Our DFT code, r²SCAN DFPT Γ-point phonons, permittivity and Born charges with their ground state (8 atoms, 216 k-points, further k-points of its own for the field's response): 1.9 min on 16 vCPUs (AMD EPYC).", "pydefect, finite-size charge corrections, 5 runs: 2 s each on 4 vCPUs, summing to 10 s.", "Its runs, timed or not, include those on the perfect crystal, and any on an element, but not those behind its hull of competing phases."]}}